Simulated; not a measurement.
{"material": "amorphous Tb₀.₈Si₀.₂O₁.₆ on SiGe", "family": "amorphous insulators on silicon, germanium and other cubic channels", "design": {"channel": "SiGe", "host": "Tb", "guest": "Si", "share": 0.2, "nitrogen": 0}, "what": "one cell of amorphous Tb₀.₈Si₀.₂O₁.₆", "formula": "Tb32O64Si8", "method": "Quenched from the melt with the learned potential PET-MAD, which also gave the vibrations, and relaxed with its cell in r²SCAN (our DFT code). The gap with vibrations is from one snapshot, so its difference from the gap at rest is noisy. A gap is at Γ. It passes over one filled level for every 20 anions, and up to as many empty ones that are spread over fewer than ten atoms. The optical permittivity is from r²SCAN in VASP.", "check_against_measurements": {"summary": "This method failed its check, against internal photoemission from one group on 12 channels and photoemission from seven groups on silicon. Between channels, a change in the insulator's conduction edge over the channel's valence edge was 0.68 eV off (root mean square), where 0.5 was allowed and predicting no change gives 0.70. A change of insulator was 0.69 eV off for electrons, against 0.64, and 0.87 for holes, against 0.92. Without silica, both were about twice as far off as predicting no change. Against internal photoemission, the conduction edges of insulators other than silica lay 0.5 eV too low on silicon, on average, and 0.5 eV too high on germanium. Barriers for holes were 0.7 eV too high on average, and Al₂O₃'s and HfO₂'s on silicon 0.9 to 2.3 eV too high. Nine of the alloy channels weren't compared, SiGe among them. The channel's gap, which the barrier for electrons subtracts, is unchecked, as are the density, the permittivity and the bonds.", "properties": {}}, "known_limit": "Where our DFT code holds a lanthanide's 4f shell in the core, it uses pslibrary's PAW files with an added f projector. That projector was set by agreement with VASP, so a repeat in VASP isn't wholly independent.", "caveats": ["The learned potential treated Tb as Y. DFT has Tb with its 4f shell in the core, so the edges leave out any 4f levels.", "By our own rule, a cell is partly crystallised if its cations' strongest Bragg peak is over half a perfect crystal's. Glassy ones have 0.15 to 0.4 of it, and some lie between.", "The hybrid's gaps of these glasses can miss those of real films by about 2 eV either way. Silica's is 9.9 eV against a measured 8.9 (Afanas'ev and Stesmans, 2000)."], "quench_ps": 14.1, "partly_crystallised": false, "density_g_cm3": 7.044, "optical_permittivity_zz": 3.591, "gap_ev": {"r2scan": 4.319, "hse06": 5.323, "dielectric_dependent_pbe0": 6.316, "dielectric_dependent_pbe0_with_vibrations": 6.099}, "cations": {"Si": {"anions_around": 4.0, "median_bond_angstrom": 1.631}, "Tb": {"anions_around": 6.562, "median_bond_angstrom": 2.318}}, "largest_force_left_ev_angstrom": 0.034, "structure_from_learned_potential": {"lattice_angstrom": [[11.408, 0.0, 0.0], [0.0, 11.408, 0.0], [0.0, 0.0, 11.408]], "sites_fractional": [["Si", 0.6756, 0.1288, 0.4153], ["O", 0.5738, 0.7111, 0.6998], ["O", 0.2758, 0.6076, 0.283], ["Tb", 0.7813, 0.3221, 0.9486], ["Tb", 0.0921, 0.2218, 0.3877], ["O", 0.0209, 0.1913, 0.5553], ["O", 0.1531, 0.0553, 0.9849], ["Tb", 0.787, 0.8457, 0.0632], ["O", 0.4518, 0.1603, 0.6041], ["O", 0.1306, 0.9177, 0.4836], ["O", 0.1852, 0.8873, 0.8228], ["Tb", 0.3727, 0.3404, 0.9158], ["O", 0.4643, 0.9206, 0.7624], ["O", 0.6478, 0.8442, 0.5225], ["Tb", 0.4275, 0.8094, 0.0961], ["Si", 0.8215, 0.9134, 0.8055], ["Tb", 0.2915, 0.3933, 0.1877], ["O", 0.5254, 0.4271, 0.819], ["Si", 0.2426, 0.007, 0.5123], ["Tb", 0.2606, 0.49, 0.4522], ["O", 0.0248, 0.7325, 0.3451], ["Si", 0.2214, 0.5917, 0.97], ["Tb", 0.5807, 0.3299, 0.1912], ["O", 0.7714, 0.056, 0.3397], ["O", 0.9057, 0.4938, 0.4143], ["O", 0.2402, 0.2612, 0.0637], ["O", 0.4462, 0.4195, 0.0779], ["Tb", 0.0963, 0.6365, 0.1921], ["O", 0.7565, 0.6365, 0.5609], ["O", 0.9887, 0.2905, 0.7782], ["O", 0.0127, 0.73, 0.6834], ["O", 0.389, 0.9929, 0.0235], ["Tb", 0.0907, 0.2288, 0.9539], ["Tb", 0.3072, 0.0436, 0.8405], ["O", 0.322, 0.5355, 0.8891], ["Tb", 0.5614, 0.5636, 0.9685], ["O", 0.1085, 0.4183, 0.3165], ["O", 0.8293, 0.3701, 0.6288], ["Tb", 0.9722, 0.648, 0.5102], ["Si", 0.9632, 0.4269, 0.3024], ["O", 0.7291, 0.2118, 0.8042], ["Si", 0.4641, 0.7791, 0.7798], ["Tb", 0.5202, 0.9876, 0.5855], ["Tb", 0.5803, 0.0619, 0.9854], ["Tb", 0.1659, 0.2866, 0.6559], ["O", 0.1072, 0.6151, 0.8859], ["Tb", 0.4608, 0.5399, 0.6579], ["O", 0.1785, 0.5003, 0.0698], ["O", 0.7227, 0.9597, 0.8943], ["Tb", 0.2842, 0.7661, 0.4094], ["Tb", 0.6285, 0.8839, 0.3113], ["Tb", 0.1046, 0.8677, 0.9995], ["Tb", 0.0683, 0.9112, 0.6834], ["O", 0.752, 0.6652, 0.9862], ["O", 0.4897, 0.7451, 0.914], ["O", 0.4041, 0.2098, 0.2261], ["O", 0.3543, 0.9176, 0.5185], ["O", 0.9179, 0.9626, 0.1358], ["O", 0.2356, 0.2345, 0.8216], ["O", 0.6075, 0.9206, 0.1198], ["O", 0.0693, 0.1069, 0.2433], ["O", 0.1672, 0.6453, 0.5174], ["O", 0.5378, 0.6512, 0.1314], ["O", 0.2142, 0.061, 0.6423], ["O", 0.8671, 0.4762, 0.8334], ["O", 0.4099, 0.6225, 0.485], ["O", 0.916, 0.2935, 0.3062], ["Tb", 0.4826, 0.5959, 0.3064], ["O", 0.356, 0.7103, 0.7214], ["O", 0.5525, 0.0543, 0.3994], ["Tb", 0.7212, 0.4382, 0.4754], ["Tb", 0.5714, 0.2652, 0.7126], ["O", 0.9254, 0.2498, 0.0376], ["O", 0.686, 0.441, 0.0623], ["O", 0.9816, 0.7251, 0.0662], ["O", 0.5646, 0.4045, 0.5744], ["O", 0.1872, 0.8865, 0.1935], ["O", 0.6474, 0.262, 0.3723], ["O", 0.7585, 0.7673, 0.2404], ["O", 0.9235, 0.8567, 0.8881], ["O", 0.4128, 0.4128, 0.3404], ["O", 0.7735, 0.8078, 0.7206], ["Tb", 0.0289, 0.9172, 0.2887], ["Tb", 0.8587, 0.1762, 0.6573], ["O", 0.9381, 0.5067, 0.1889], ["O", 0.2475, 0.7167, 0.036], ["O", 0.4508, 0.8002, 0.2976], ["O", 0.8959, 0.0004, 0.7211], ["Tb", 0.2643, 0.0825, 0.1568], ["O", 0.2853, 0.4598, 0.6498], ["Tb", 0.7621, 0.5895, 0.1718], ["Tb", 0.9189, 0.6586, 0.8831], ["Tb", 0.4169, 0.2279, 0.4208], ["Si", 0.9292, 0.4125, 0.7224], ["O", 0.6833, 0.1931, 0.0881], ["O", 0.6527, 0.497, 0.3043], ["O", 0.2595, 0.0915, 0.3993], ["O", 0.6981, 0.1307, 0.5576], ["Si", 0.6907, 0.7481, 0.6184], ["O", 0.0358, 0.4791, 0.6562], ["O", 0.4712, 0.1777, 0.8697], ["Tb", 0.1854, 0.6197, 0.7101], ["Tb", 0.8699, 0.1433, 0.1826], ["O", 0.2427, 0.3009, 0.48]]}, "structure_after_r2scan": {"lattice_angstrom": [[10.978, -0.395, 0.046], [-0.395, 11.703, 0.061], [0.046, 0.061, 11.637]], "sites_fractional": [["Si", 0.6686, 0.1257, 0.4097], ["O", 0.6095, 0.747, 0.7121], ["O", 0.2773, 0.61, 0.2905], ["Tb", 0.7802, 0.3179, 0.9521], ["Tb", 0.0928, 0.2117, 0.3975], ["O", 0.015, 0.1988, 0.5649], ["O", 0.1493, 0.0385, 0.9737], ["Tb", 0.7679, 0.8353, 0.0586], ["O", 0.4536, 0.1627, 0.605], ["O", 0.1026, 0.914, 0.4917], ["O", 0.1882, 0.8658, 0.8237], ["Tb", 0.3633, 0.3389, 0.905], ["O", 0.4748, 0.9299, 0.7686], ["O", 0.6512, 0.8679, 0.5168], ["Tb", 0.4244, 0.8109, 0.0963], ["Si", 0.8381, 0.9399, 0.8218], ["Tb", 0.2838, 0.381, 0.18], ["O", 0.527, 0.433, 0.8073], ["Si", 0.2275, 0.9958, 0.521], ["Tb", 0.2724, 0.4912, 0.4497], ["O", 0.0318, 0.7269, 0.3439], ["Si", 0.2208, 0.5856, 0.9733], ["Tb", 0.5774, 0.333, 0.1847], ["O", 0.7672, 0.0592, 0.3376], ["O", 0.92, 0.4825, 0.4243], ["O", 0.2255, 0.253, 0.0454], ["O", 0.4449, 0.4032, 0.0656], ["Tb", 0.1075, 0.6395, 0.1929], ["O", 0.7856, 0.6909, 0.5689], ["O", 0.9704, 0.2974, 0.7831], ["O", 0.0133, 0.7147, 0.6952], ["O", 0.3875, 0.9937, 0.017], ["Tb", 0.0717, 0.1957, 0.9302], ["Tb", 0.3064, 0.0419, 0.8327], ["O", 0.3299, 0.541, 0.8969], ["Tb", 0.5529, 0.5629, 0.9664], ["O", 0.1187, 0.3993, 0.3223], ["O", 0.8077, 0.3567, 0.6351], ["Tb", 0.9765, 0.6465, 0.5131], ["Si", 0.9715, 0.4168, 0.3122], ["O", 0.7143, 0.1967, 0.8161], ["Si", 0.4863, 0.7921, 0.7866], ["Tb", 0.5145, 0.9936, 0.5857], ["Tb", 0.5808, 0.0682, 0.9731], ["Tb", 0.1556, 0.314, 0.6583], ["O", 0.1047, 0.5993, 0.8881], ["Tb", 0.4845, 0.5523, 0.6504], ["O", 0.179, 0.499, 0.0764], ["O", 0.7263, 0.9589, 0.9042], ["Tb", 0.2941, 0.7599, 0.4113], ["Tb", 0.6329, 0.8901, 0.3085], ["Tb", 0.1059, 0.8536, 0.9978], ["Tb", 0.0561, 0.8992, 0.6979], ["O", 0.742, 0.6599, 0.9791], ["O", 0.5043, 0.7578, 0.9187], ["O", 0.3811, 0.2129, 0.2308], ["O", 0.3426, 0.9142, 0.5197], ["O", 0.903, 0.9515, 0.1448], ["O", 0.2242, 0.2295, 0.8058], ["O", 0.6067, 0.926, 0.1191], ["O", 0.0675, 0.1016, 0.2459], ["O", 0.1773, 0.6424, 0.5245], ["O", 0.4998, 0.6405, 0.1214], ["O", 0.2088, 0.0354, 0.6529], ["O", 0.8475, 0.4751, 0.8263], ["O", 0.4291, 0.6277, 0.4802], ["O", 0.9059, 0.2878, 0.3151], ["Tb", 0.5065, 0.6027, 0.3016], ["O", 0.3833, 0.7126, 0.7211], ["O", 0.5389, 0.0505, 0.3979], ["Tb", 0.7256, 0.4017, 0.4544], ["Tb", 0.5743, 0.2766, 0.7098], ["O", 0.9267, 0.2463, 0.0385], ["O", 0.6918, 0.4433, 0.0579], ["O", 0.9658, 0.7099, 0.0691], ["O", 0.5632, 0.4077, 0.56], ["O", 0.1843, 0.8843, 0.1842], ["O", 0.6366, 0.2523, 0.3629], ["O", 0.7257, 0.7463, 0.2351], ["O", 0.9214, 0.8473, 0.8828], ["O", 0.4171, 0.4182, 0.328], ["O", 0.8044, 0.892, 0.6904], ["Tb", 0.026, 0.9093, 0.2887], ["Tb", 0.8522, 0.1674, 0.6688], ["O", 0.9527, 0.4974, 0.2022], ["O", 0.2413, 0.7117, 0.0361], ["O", 0.4548, 0.7999, 0.2928], ["O", 0.9388, 0.0447, 0.79], ["Tb", 0.2573, 0.0836, 0.1402], ["O", 0.2947, 0.4734, 0.6522], ["Tb", 0.7875, 0.5851, 0.1588], ["Tb", 0.9155, 0.6511, 0.8752], ["Tb", 0.4138, 0.2307, 0.4241], ["Si", 0.9128, 0.4109, 0.7224], ["O", 0.6752, 0.1975, 0.0862], ["O", 0.6692, 0.4885, 0.2945], ["O", 0.2491, 0.0914, 0.4211], ["O", 0.6993, 0.1356, 0.5468], ["Si", 0.7143, 0.7949, 0.6156], ["O", 0.0286, 0.477, 0.6574], ["O", 0.4629, 0.1843, 0.8667], ["Tb", 0.1967, 0.628, 0.7154], ["Tb", 0.8721, 0.1362, 0.1824], ["O", 0.246, 0.3048, 0.4898]]}, "run_times": ["r²SCAN and HSE06 on the channel's crystal in our DFT code (8 atoms): 40 s on 16 vCPUs (AMD EPYC).", "melt, quench and vibrations of the glass with PET-MAD, 6 runs (104 atoms): 1,886 to 2,023 s each on 4 vCPUs (AMD EPYC).", "r²SCAN relaxation of the glass in our DFT code, 6 runs (104 atoms): 145 to 637 s each on 16 vCPUs (AMD EPYC, Intel Xeon).", "levels of the glass in our DFT code, once with HSE06 and twice with dielectric-dependent PBE0, 6 runs (104 atoms): 287 to 531 s each on 16 vCPUs (Intel Xeon).", "melt and quench of the insulator on the channel with PET-MAD, 10 runs (221 atoms): 1,000 to 1,328 s each on 16 vCPUs (AMD EPYC).", "r²SCAN relaxation of the stack in our DFT code, 10 runs (221 atoms): 140 to 437 s each on 16 vCPUs (AMD EPYC, Intel Xeon)."]}